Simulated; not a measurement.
{"formula": "Ni2MnIn", "space_group": "Fm-3m", "property": "relaxed structure and ground state", "method": {"name": "PBE+D3", "program": "dft", "in_general": "The crystal is relaxed with density functional theory in a plane-wave PAW code, using PBE+D3, with spin. That is PBE, a GGA functional, with the D3(BJ) correction for dispersion forces. DFT starts from a learned potential's guess (PET-MAD or PET-OMat) where that lies near the starting structure, and from the starting structure too where the guess goes far. A few collinear magnetic orders are tried wherever a moment survives, and the relaxation keeps the starting symmetry unless such an order lowers it. All this is at 0 K, for perfectly ordered crystals, without zero-point energy, spin–orbit coupling or a Hubbard U."}, "structure": {"cell": {"a": 5.994}, "sites": [["Ni", "8c", 0.25, 0.25, 0.25], ["Mn", "4a", 0, 0, 0], ["In", "4b", 0.5, 0.5, 0.5]], "relaxed_in": "PBE+D3", "starting_structure": "a measured one from the Crystallography Open Database", "before_relaxation": {"space_group": "Fm-3m", "cell": {"a": 6.075}, "sites": [["Ni", "8c", 0.25, 0.25, 0.25], ["Mn", "4a", 0, 0, 0], ["In", "4b", 0.5, 0.5, 0.5]]}}, "values": {"volume_Å3_per_atom": 13.46, "density_g_per_cm3": 8.86, "formation_energy_eV_per_atom": -0.092, "band_gap_eV": 0.0, "magnetic_order": "ferromagnetic", "net_spin_moment_μB_per_formula_unit": 4.2, "largest_atomic_spin_moment_μB": 3.47}, "measured": ["Measured at an unlisted temperature: a = 6.075 Å (Buschow et al., Journal of Magnetism and Magnetic Materials 38, 1, 1983; COD 1537968). The relaxed volume is 4.0% smaller."], "notes_on_the_results": {"notes": ["Relaxed Ni₂MnIn: space group Fm-3m, 4 atoms in the primitive cell, 13.46 Å³ per atom, 8.86 g/cm³", "Neighbours: Ni has 4 Mn at 2.60 Å, 4 In at 2.60 Å and 6 Ni at 3.00 Å. Mn has 8 Ni at 2.60 Å and 6 In at 3.00 Å. In has 8 Ni at 2.60 Å and 6 Mn at 3.00 Å.", "Formation energy: −0.092 eV per atom, from ferromagnetic fcc Ni (space group Fm-3m), antiferromagnetic γ-Mn (space group I4/mmm, not its usual form) and fcc In (space group Fm-3m, not its usual form).", "Magnetism: ferromagnetic, with a net moment of 4.20 μB per formula unit (μ₀M = 0.910 T). The moments within atomic spheres, whose radii are about 0.4 of each atom's shortest bond and so grow with it, are Ni 0.35, Mn 3.47 μB.", "This is the lowest state found from six collinear starts. On the structure relaxed from parallel spins, rougher runs with fewer k-points give the states these energies in meV per Mn, by the share of Mn–Mn pairs that are opposed: parallel, 0; 1/4 at 4.24 Å and half at 5.99 Å, +48; half at 4.24 Å and all at 5.99 Å, +55; 2/3 at 4.24 Å and 1/3 at 5.99 Å, +58. With each relaxed and with the full k-points, the best other state of short period lies 60 meV per Mn higher. An order that turns over less often, as with two layers up and two down, or unevenly, as with one spin in four, lies closer to parallel spins, at +48 meV per Mn in the rougher runs, but isn't counted as the best other state. The list leaves out further states, from +74 up.", "Band gap (PBE+D3): none, so it is a metal. The density of states at the Fermi level, averaged over about 0.1 eV, is 0.65 per eV per atom. Its spin polarisation is 32%, in favour of the minority spin."]}, "run_times": {"this_calculation": ["PBE+D3 single point, 9 runs (spin-polarised): from 4 s (4 atoms, 6×6×6 k-mesh) to 23 s (16 atoms, 256 k-points, light settings) on 4 vCPUs, summing to 92 s.", "PBE+D3 relaxation, 2 runs (4 atoms, spin-polarised): 7 s (9×9×9 k-mesh, 4 steps) and 22 s (16×16×16 k-mesh, 5 steps) on 4 vCPUs.", "PBE+D3 relaxation (8 atoms, 864 k-points, spin-polarised, 4 steps): 13 s on 16 vCPUs (Intel Xeon).", "PBE+D3 single point (4 atoms, 9×9×9 k-mesh, spin-polarised, light settings): 4 s on 4 vCPUs (AMD EPYC).", "PBE+D3 single point with band energies (4 atoms, 16×16×16 k-mesh, bands at 145 k-points, spin-polarised): 11 s on 4 vCPUs (Intel Xeon).", "s-dftd3, D3 dispersion energies at several volumes (4 atoms): 1 s on 4 vCPUs (Intel Xeon).", "Together these used 13 vCPU-minutes."]}}